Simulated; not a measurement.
{"formula": "VPt", "space_group": "Pmma", "property": "electric field gradients and quadrupole couplings", "method": {"name": "r²SCAN", "program": "dft", "known_error": "In our tests on 74 crystals, none a known magnet or with a U, 83 quadrupole couplings lay typically 10% from the measured ones, but small ones can be far off, and in four salts with nearly degenerate d orbitals Fe's Mössbauer splittings were mostly 1.6 to 3 times too large."}, "notes": ["The gradients are for atoms at rest. Vzz is the tensor's principal value of largest size. A coupling is the size of eQVzz/h, for the isotope's tabulated quadrupole moment Q (Stone, IAEA, INDC(NDS)-0833, 2021).", "Spin–orbit coupling is left out, which can move the gradients at and beside Pt. In our tests it moved some heavy elements' by next to nothing, and Bi's in Bi₂Se₃ by over half.", "The gradients are those of the magnetic state, whose order, uneven filling of the orbitals or slight distortion can give a site a gradient or an asymmetry that the structure's symmetry forbids. Where it makes a site's atoms differ, the largest is given. An NQR line leaves out the hyperfine field of that order, which would split it.", "The remaining notes are on the crystal's structure and ground state.", "r²SCAN can give a metal moments that are too large, or that the real one lacks, and can choose the wrong order."], "caution": "Some of these results are doubtful; see the notes after them.", "values": {"sites": {"V": {"Vzz_1e21_V_per_m2": 1.71, "asymmetry": 0.95, "Vzz_axis": "along c", "isotope": "51V", "quadrupole_coupling_size_MHz": 2.14, "highest_NQR_line_MHz": 0.415}, "Pt": {"Vzz_1e21_V_per_m2": null}}}, "structure": {"cell": {"a": 4.455, "b": 2.699, "c": 4.77}, "sites": [["V", "2e", 0.25, 0, 0.1724], ["Pt", "2f", 0.25, 0.5, 0.6766]], "relaxed_in": "r²SCAN", "starting_structure": "a calculated one from the Materials Project"}, "ground_state": {"method": "r²SCAN", "program": "dft", "energy_above_hull_meV_per_atom": 0, "magnetic_order": "antiferromagnetic"}, "notes_on_the_results": {"notes": ["In 10²¹ V/m², Vzz comes out as +3.68 (asymmetry 0.21) at Pt. That isn't given as a value, since it's what is left of large parts that cancel, on which our codes have disagreed.", "By Löwdin's projections, V's d orbitals hold 3.89 electrons, and dxy + dx²−y² − (dxz + dyz)/2 − dz² is +0.15, with z along the axis of Vzz. These counts move charge from anions to cations, so they compare only between sites with like neighbours, and to about 0.03 electron. A positive imbalance makes Vzz more positive, but uneven p orbitals, which aren't counted, often outweigh it.", "Where the asymmetry is near 1, Vzz's sign and axis say little."]}, "run_times": {"this_property": ["r²SCAN single point with electric field gradients, 2 runs (8 atoms, spin-polarised): 35 s (1,728 k-points) and 50 s (3,510 k-points) on 16 vCPUs (AMD EPYC).", "r²SCAN single point (8 atoms, 768 k-points, spin-polarised): 30 s on 16 vCPUs (Intel Xeon).", "Together these used 31 vCPU-minutes."]}}